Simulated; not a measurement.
{"formula": "Ca2WO5", "space_group": "P2_1/c", "property": "elastic stiffness", "method": {"name": "r²SCAN, from the stresses under strains of about 1% with the atoms relaxed, at 0 K", "program": "dft", "known_error": "In our tests of r²SCAN on semiconductors and insulators without moments, the bulk modulus was typically 6% from the measured one (167 crystals), and the shear modulus 4%, mostly too high (57)."}, "notes": ["The constants are the independent ones, in Voigt's notation, with x along a and y in the plane of a and b.", "The first three moduli are a polycrystal's, as Hill's means of Reuss's and Voigt's bounds, and they give the sound speeds and the Debye temperature. The hydrostatic bulk modulus is a single crystal's, in the limit of zero pressure. The minimum conductivity is Cahill's estimate of what vibrations alone would carry in the same solid fully disordered, at high temperature, and isn't the crystal's.", "An elastically stable crystal can still have unstable vibrations.", "The values leave out spin–orbit coupling.", "The remaining notes are on the crystal's structure and ground state.", "In a wide-gap oxide of Ti, V, Nb, Ta, Mo or W, the gap in r²SCAN is typically 0 to 15% below the measured edge of absorption, by our tests."], "caution": "The crystal's structure or ground state is in some doubt; see the notes after the results.", "structure": {"cell": {"a": 7.435, "b": 5.285, "c": 11.062, "beta": 109.11}, "sites": [["Ca", "4e", 0.1542, 0.0812, 0.3137], ["Ca", "4e", 0.3406, 0.5103, 0.1292], ["W", "2a", 0, 0, 0], ["W", "2b", 0.5, 0, 0], ["O", "4e", 0.0055, 0.229, 0.6126], ["O", "4e", 0.1139, 0.7033, 0.6457], ["O", "4e", 0.2511, 0.1277, 0.0003], ["O", "4e", 0.3929, 0.6926, 0.9276], ["O", "4e", 0.4438, 0.1538, 0.8332]], "relaxed_in": "r²SCAN", "starting_structure": "a calculated one from the Materials Project"}, "values": {"bulk_modulus_GPa": 123, "shear_modulus_GPa": 62.7, "young_modulus_GPa": 161, "poisson_ratio": 0.28, "elastically_stable": true, "elastic_constants_GPa": {"C11": 288, "C12": 71.3, "C13": 58.4, "C22": 222, "C23": 65.1, "C33": 225, "C44": 47.6, "C55": 41.2, "C66": 63.2, "C15": -4.9, "C25": -10.4, "C35": -8.4, "C46": -6.2}, "density_g_per_cm3": 5.56, "hydrostatic_bulk_modulus_GPa": 122, "bulk_modulus_bounds_GPa": [122, 125], "shear_modulus_bounds_GPa": [59.0, 66.4], "universal_anisotropy_index": 0.65, "bulk_over_shear_modulus": 1.97, "young_moduli_along_x_y_z_GPa": [258, 191, 200], "linear_compressibilities_along_x_y_z_per_TPa": [2.13, 2.99, 3.09], "longitudinal_sound_speed_km_per_s": 6.1, "transverse_sound_speed_km_per_s": 3.36, "mean_sound_speed_km_per_s": 3.74, "debye_temperature_K": 476, "minimum_lattice_thermal_conductivity_W_per_m_K": 1.3}, "ground_state": {"method": "r²SCAN", "program": "dft", "energy_above_hull_meV_per_atom": 41, "magnetic_order": "none"}, "notes_on_the_results": {"notes": ["The remaining notes are on the crystal's structure and ground state.", "Learned potentials relaxed some other structures of this formula and put them higher, and DFT didn't calculate them, so one may still be lower."]}, "run_times": {"this_property": ["r²SCAN relaxation in a fixed cell for the elastic constants, 8 runs (32 atoms, 50 k-points): from 42 s (4 steps) to 3.1 min (5 steps) on 4 vCPUs, summing to 13 min.", "r²SCAN relaxation in a fixed cell for the elastic constants (32 atoms, 50 k-points, 5 steps): 18 s on 16 vCPUs (AMD EPYC).", "Together these used 57 vCPU-minutes."]}}